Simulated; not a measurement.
{"title": "Co-reactant's ligand exchange, on α-cristobalite SiO₂(101) with 4.9 single silanols per nm²: first AsCl₃ binds at O–H and loses Cl as HCl; and in this step H₂O replaces the grafted group's Cl with OH, releasing HCl", "sort": "co-reactant's ligand exchange", "process": "Steps of this sort occur in a co-reactant's half-cycle of atomic layer deposition. These molecules and this surface are one of many combinations that were calculated for comparison, and need not be a working process.", "equation": "O–AsCl₂* + H₂O → O–AsCl(OH)* + HCl", "notation": "A star marks what is bound to the surface. The atoms before a grafted atom count the surface's hydrogens that its ligands have taken, and it may be bonded to more.", "surface": "α-cristobalite SiO₂(101) with 4.9 single silanols per nm², carrying the product of O–H* + AsCl₃ → O–AsCl₂* + HCl. Its As atom is bonded to one O of the face's own", "molecules": ["AsCl₃, arsenic trichloride", "H₂O, water", "HCl, hydrogen chloride"], "series": [{"series": "on α-cristobalite SiO₂(101) with 4.9 single silanols per nm²: first MCl₃ binds at O–H and loses Cl as HCl; and in this step H₂O replaces the grafted group's Cl with OH, releasing HCl", "what_changes": "the central atom M", "here": "As"}, {"series": "on α-cristobalite SiO₂(101) with 4.9 single silanols per nm²: first AsL₃ binds at O–H and loses L as HL; and in this step H₂O replaces the grafted group's L with OH, releasing HL", "what_changes": "the ligand L", "here": "Cl"}, {"series": "on α-cristobalite SiO₂(101) with 4.9 single silanols per nm²: first AsCl₃ binds at O–H and loses Cl as HCl; and in this step H₂O replaces the grafted group's Cl with OH, releasing HCl, with or without a helper, whose own adsorption counts in energies from the gas", "what_changes": "the helping molecule", "here": "none"}], "method": {"slab": "The slab was cut from the bulk crystal, with two sheets of tetrahedra. Its lowest layers are held at the bulk's places, and their cut bonds are capped with H. Its top was annealed with the learned potential PET-MAD-S 1.6, and r²SCAN+rVV10 then chose among several forms. The cell has r²SCAN+rVV10's own lattice constants. For this record DFT relaxed all but the 40 held atoms of the slab's 114 (Si₃₂AsH₁₅O₆₄Cl₂), in a periodic cell of 12.86 by 12.86 Å at 99° (1.63 nm²) that is 25 Å high. Any DFT that went into making the slab beforehand, as for its lattice constants, was done in our DFT code, another plane-wave PAW code.", "dft": "Plane-wave PAW DFT in VASP 6.6.1, with a cutoff of 500 eV, the Γ point alone, Gaussian smearing of 0.01 eV and a dipole correction. Each gas is one molecule in a box, at the same cutoff. The PAW datasets are VASP's As_d, Cl_h, H_GW, O_GW_new and Si, whose projectors are applied in real space on slabs. Structures were converged on r²SCAN+rVV10's own forces, to 0.03 eV/Å unless a doubt says otherwise, by our optimiser, in which a learned potential only chooses the next point. Each energy is then a single point from a fresh start, with its total moment held at a whole number. Where a closed shell on a slab had orbitals that polarise easily, or a narrow gap, a start with opposed moments was tried too, and a triplet if that won, if the gap was narrow or, in r²SCAN+rVV10, if one atom had filled and empty levels close together. A molecule with a small gap was tried at other total moments. Other methods began from r²SCAN+rVV10's moments, and on a slab kept an open shell's total. The lowest state is given, and that search can miss a lower one. The values in HSE06-D3(BJ), rev-vdW-DF2 and RPBE are such single points on r²SCAN+rVV10's structures, and not those methods' own minima or saddles. RPBE has no dispersion term, so can put a state that dispersion binds, as it does a large adsorbed molecule, far too high. Short launches in RPBE start each run, seed its spins, and print the charges of r²SCAN+rVV10's orbitals, which they then hold still. Their energies and forces, of which VASP can warn, aren't used.", "search": "Paths were searched with the potential PET-MAD (PET-MAD-S 1.6, learned from r²SCAN without spin), with D3(BJ) added. From 4 choices of reacting atoms it relaxed 224 poses with the bonds half made, tried to climb from 35 of them to saddles, and drove the bonds from 20 other starts, and found 16 paths, repeats included. The choices were of these sorts: at the grafted As, with the molecule's hydrogen going straight to the Cl; at the grafted As, with the molecule's proton passed on by an OH bonded to one Si. A second learned potential made 177 further searches for saddles and relaxed 200 poses of the adsorbed gas. 8 of the lowest paths were then tried in DFT. The record gives one that runs downhill from the gas if there is one, and otherwise the lowest, preferring those without side reactions. Each saddle has a negative curvature in DFT, and was followed down on both sides. A lower path, or another reaction altogether, may exist. Any barrier between the gas and the path's start wasn't searched for in DFT.", "clusters": "A value “on a cluster” is the slab's in HSE06-D3(BJ), plus the named method's less HSE06-D3(BJ)'s on H3AsCl2O2, which is cut from each structure around the reacting atoms, with H on its 1 cut bonds. A gas is its own cluster. Those runs are PySCF's, all-electron and scalar-relativistic (X2C), with density fitting and no counterpoise correction. The functionals are in x2c-TZVPPall with added diffuse functions, and the VV10 and rVV10 terms are evaluated on densities that were converged without them. CCSD(T) is on restricted Hartree–Fock orbitals in x2c-TZVPPall, with a frozen core, and without the empty natural orbitals that MP2 and HSE06 hardly fill. MP2 adds those orbitals and the step to x2c-QZVPPall with diffuse functions, without extrapolating. Whatever the cluster leaves out, such as most of a molecule's binding by dispersion, stays the hybrid's. As a test of the cut, the change from r²SCAN+rVV10 to HSE06-D3(BJ) in the barrier differs by 0.02 eV between cluster and slab, or 3% of that value. In six other cases, ωB97M-V's values on a cluster lay a mean 0.07 eV (6%) from its values on the whole slab in our DFT code, mostly binding more, and 0.19 eV (25%) for one adsorption.", "zero_point_terms": "They are harmonic, from the vibrations of 7 atoms at and around the reacting bonds, with all the others held. Each is for r²SCAN+rVV10's own states, and needn't suit a method whose value is between others. DFT's are from central differences of 0.03 Å, which soften the turning of an X–H, so that a free H₂'s or HF's reads up to about 200i cm⁻¹. "}, "known_errors": ["This sort of step missed our check against measurements. Against 4 measured apparent activation energies, of silanes with silica's OH and of water with Al–CH₃, with zero-point terms added, r²SCAN+rVV10 was off by 0.27 eV on average (31% of their mean size), and too low in 2. On the same structures the error was 0.26 eV (30%) in HSE06-D3(BJ), 0.28 eV (33%) in rev-vdW-DF2, 0.48 eV (56%) in RPBE. Of 5 differences over 0.3 eV between those cases, r²SCAN+rVV10 had the right sign in 3, and was off by 0.45 eV (55%) on average. One reference was measured in supercritical CO₂, and one is our slope through two measured rates. No barrier of a metal precursor, or on a nitride, was checked. As a rough test of energies, one molecule's ligand exchanges in r²SCAN+rVV10 released this share of a whole cycle's measured heat, which includes the film's condensation: 72% for Al₂O₃. These checks, and any counts of repeated searches, are from calculations in our DFT code, another code. On our DFT code's structures for 81 cases, VASP's barriers and energies differed from that code's by a mean 0.016 eV in r²SCAN+rVV10 (1.4% of their mean size), by 0.009 eV or less in HSE06-D3(BJ) and RPBE (under 1%), and by 0.031 eV in rev-vdW-DF2 (3%). In the 38 quickest of 64 cases that were repeated whole, r²SCAN+rVV10's values differed by a median 0.013 eV (1%). But three of those searches ended with another path or site, and had values up to fourfold, or 1.5 eV, apart.", "In 97 random steps of this kind, searched with one potential, a second search with twice the tries found a path more than 0.1 eV lower, or one with no barrier, in 16, where barriers averaged 0.9 eV. Three slower ones hadn't ended, and neither search can find a mechanism that wasn't among its routes.", "In our DFT code, a finer k-mesh moved barriers and reaction energies by under 0.01 eV on average (under 1%), and by 0.17 eV at most.", "Energies are electronic ones, extrapolated to no smearing, with no zero-point, thermal or entropy terms and no spin–orbit coupling. They hold for this slab and coverage, and the slab's size wasn't varied for this case."], "doubts": ["Some of these results are doubtful; see the notes after them."], "reacting_bonds": {"site_and_mechanism": "at the grafted As, with the molecule's hydrogen going straight to the Cl", "bonds_to_form": ["H116–Cl114", "As112–O115"], "bonds_to_break": ["O115–H116", "As112–Cl114"]}, "outcome": "One saddle was found on the path. The path's largest rise is from the adsorbed complex to the products apart.", "values": [{"quantity": "barrier", "definition": "The energy of the saddle less that of the adsorbed complex. The path itself starts 0.81 eV above the latter, and no barrier between those two was calculated.", "eV": {"r²SCAN+rVV10": 0.95, "CCSD(T) on a cluster": 1.15, "HSE06-D3(BJ)": 1.01, "rev-vdW-DF2": 0.97, "RPBE": 1.06, "ωB97M-V on a cluster": 1.03}, "agreement": "The slab's 3 methods with dispersion span 0.06 eV, or 6% of r²SCAN+rVV10's value.", "zero_point_term_to_add_eV": {"r²SCAN+rVV10": -0.06}}, {"quantity": "saddle's energy from the gas", "definition": "The energy of the saddle less that of the reactants apart. It's negative where the saddle lies below the gas's level.", "eV": {"r²SCAN+rVV10": 0.16, "CCSD(T) on a cluster": 0.39, "HSE06-D3(BJ)": 0.24, "rev-vdW-DF2": 0.22, "RPBE": 0.65, "ωB97M-V on a cluster": 0.26}, "agreement": "The slab's 3 methods with dispersion agree on the sign, and span 0.08 eV, or 50% of r²SCAN+rVV10's value. RPBE, without dispersion, has the same sign as r²SCAN+rVV10.", "zero_point_term_to_add_eV": {"r²SCAN+rVV10": 0.04}}, {"quantity": "reverse barrier", "definition": "The energy of the saddle less that of the path's end.", "eV": {"r²SCAN+rVV10": 0.27, "CCSD(T) on a cluster": 0.52, "HSE06-D3(BJ)": 0.34, "rev-vdW-DF2": 0.28, "RPBE": 0.51, "ωB97M-V on a cluster": 0.39}, "agreement": "The slab's 3 methods with dispersion span 0.07 eV, or 26% of r²SCAN+rVV10's value.", "zero_point_term_to_add_eV": {"r²SCAN+rVV10": 0.05}}, {"quantity": "largest rise", "definition": "Each method's own largest rise from one state to a later one, between the reactants and the products, among the states that it calculated. In r²SCAN+rVV10 it's from the adsorbed complex to the products apart.", "eV": {"r²SCAN+rVV10": 1.06, "CCSD(T) on a cluster": 1.15, "HSE06-D3(BJ)": 1.08, "rev-vdW-DF2": 1.03, "RPBE": 1.06, "ωB97M-V on a cluster": 1.03}, "agreement": "The slab's 3 methods with dispersion span 0.05 eV, or 5% of r²SCAN+rVV10's value.", "zero_point_term_to_add_eV": {"r²SCAN+rVV10": -0.17}}, {"quantity": "adsorption energy", "definition": "The energy of the adsorbed complex less that of the reactants apart. It's negative where the gas binds, before it reacts. Only places near the reacting sites were searched.", "eV": {"r²SCAN+rVV10": -0.79, "CCSD(T) on a cluster": -0.76, "HSE06-D3(BJ)": -0.77, "rev-vdW-DF2": -0.74, "RPBE": -0.41, "ωB97M-V on a cluster": -0.77}, "agreement": "The slab's 3 methods with dispersion agree on the sign, and span 0.05 eV, or 6% of r²SCAN+rVV10's value. RPBE, without dispersion, has the same sign as r²SCAN+rVV10.", "zero_point_term_to_add_eV": {"r²SCAN+rVV10": 0.11}}, {"quantity": "reaction energy", "definition": "The energy of the products apart less that of the reactants apart. It's negative where the step releases energy. The surface after was relaxed from this path's end, and may not be in its lowest form.", "eV": {"r²SCAN+rVV10": 0.26, "CCSD(T) on a cluster": 0.23, "HSE06-D3(BJ)": 0.31, "rev-vdW-DF2": 0.29, "RPBE": 0.29, "ωB97M-V on a cluster": 0.22}, "agreement": "The slab's 3 methods with dispersion agree on the sign, and span 0.05 eV, or 19% of r²SCAN+rVV10's value. RPBE, without dispersion, has the same sign as r²SCAN+rVV10.", "zero_point_term_to_add_eV": {"r²SCAN+rVV10": -0.06}}, {"quantity": "reaction energy to the lowest product found", "definition": "The same equation's energy, to the lowest product of a separate search over sites and conformers, which a learned potential proposed and DFT relaxed. No path to that product was calculated. This case's series take this value. Its route or site, before it relaxed: at the grafted As, with the molecule's proton passed on by an OH bonded to one Si. In it O104 is bonded to H116 and Si81; As112 is bonded to O115, O98 and Cl114; O115 is bonded to H117 and As112; H116 is bonded to O104.", "eV": {"r²SCAN+rVV10": 0.01, "HSE06-D3(BJ)": 0.04, "rev-vdW-DF2": 0.07, "RPBE": 0.11}, "agreement": "The slab's 3 methods with dispersion agree on the sign, and span 0.06 eV."}, {"quantity": "reaction energy before anything leaves", "definition": "The energy of the path's end less that of the reactants apart.", "eV": {"r²SCAN+rVV10": -0.11, "CCSD(T) on a cluster": -0.13, "HSE06-D3(BJ)": -0.1, "rev-vdW-DF2": -0.06, "RPBE": 0.15, "ωB97M-V on a cluster": -0.14}, "agreement": "The slab's 3 methods with dispersion agree on the sign, and span 0.05 eV, or 45% of r²SCAN+rVV10's value. RPBE, without dispersion, has the opposite sign to r²SCAN+rVV10.", "zero_point_term_to_add_eV": {"r²SCAN+rVV10": 0.0}}, {"quantity": "desorption energy of what leaves", "definition": "The energy of the products apart less that of the path's end. It includes the surface's relaxation afterwards, and no barrier to it was searched for.", "eV": {"r²SCAN+rVV10": 0.38, "CCSD(T) on a cluster": 0.35, "HSE06-D3(BJ)": 0.41, "rev-vdW-DF2": 0.34, "RPBE": 0.15, "ωB97M-V on a cluster": 0.36}, "agreement": "The slab's 3 methods with dispersion agree on the sign, and span 0.07 eV, or 18% of r²SCAN+rVV10's value. RPBE, without dispersion, has the same sign as r²SCAN+rVV10.", "zero_point_term_to_add_eV": {"r²SCAN+rVV10": -0.06}}], "rate_constants": {"about": "log₁₀ of rates in s⁻¹ over one saddle at one site, by harmonic transition-state theory. Each takes its method's energies, and r²SCAN+rVV10's quantum vibrations of the atoms that the zero-point terms cover, with those under 50 cm⁻¹ raised to that. The spread is that of the methods with dispersion. It isn't the whole error, since tunnelling, other paths, anharmonic motion and the other atoms' entropy are left out. None is given where a barrier is too low for the theory, or from a molecule that the method binds by under 3kT. They haven't been checked against measurements, and aren't rates of growth or etching.", "tables": [{"of": "From the gas over the saddle. It's for a free site and an ideal gas at 1 Torr, and holds while adsorbed molecules mostly desorb again. None is given where they would mostly fill the site. The products lie above this saddle, so the whole step can be far slower.", "rates": [{"celsius": 100, "log10_per_second": {"r²SCAN+rVV10": -0.7, "CCSD(T) on a cluster": -3.8, "HSE06-D3(BJ)": -1.8, "rev-vdW-DF2": -1.5, "RPBE": -7.3, "ωB97M-V on a cluster": -2.0}, "spread_in_decades": 3.1}, {"celsius": 200, "log10_per_second": {"r²SCAN+rVV10": -0.2, "CCSD(T) on a cluster": -2.6, "HSE06-D3(BJ)": -1.1, "rev-vdW-DF2": -0.9, "RPBE": -5.5, "ωB97M-V on a cluster": -1.2}, "spread_in_decades": 2.4}, {"celsius": 300, "log10_per_second": {"r²SCAN+rVV10": 0.1, "CCSD(T) on a cluster": -1.9, "HSE06-D3(BJ)": -0.6, "rev-vdW-DF2": -0.4, "RPBE": -4.2, "ωB97M-V on a cluster": -0.7}, "spread_in_decades": 2.0}, {"celsius": 400, "log10_per_second": {"r²SCAN+rVV10": 0.4, "CCSD(T) on a cluster": -1.3, "HSE06-D3(BJ)": -0.2, "rev-vdW-DF2": -0.1, "RPBE": -3.3, "ωB97M-V on a cluster": -0.3}, "spread_in_decades": 1.7}]}, {"of": "From the adsorbed complex over the saddle. The molecule can desorb instead, so this doesn't rank gases by how readily they react. The products lie above this saddle, so the whole step can be far slower.", "rates": [{"celsius": 100, "log10_per_second": {"r²SCAN+rVV10": 0.2, "CCSD(T) on a cluster": -2.4, "HSE06-D3(BJ)": -0.6, "rev-vdW-DF2": 0.0, "RPBE": -1.3, "ωB97M-V on a cluster": -0.8}, "spread_in_decades": 2.6}, {"celsius": 200, "log10_per_second": {"r²SCAN+rVV10": 2.7, "CCSD(T) on a cluster": 0.6, "HSE06-D3(BJ)": 2.1, "rev-vdW-DF2": 2.6, "RPBE": 1.5, "ωB97M-V on a cluster": 1.9}, "spread_in_decades": 2.1}, {"celsius": 300, "log10_per_second": {"r²SCAN+rVV10": 4.4, "CCSD(T) on a cluster": 2.6, "HSE06-D3(BJ)": 3.8, "rev-vdW-DF2": 4.2, "RPBE": 3.4, "ωB97M-V on a cluster": 3.7}, "spread_in_decades": 1.8}, {"celsius": 400, "log10_per_second": {"r²SCAN+rVV10": 5.5, "CCSD(T) on a cluster": 4.0, "HSE06-D3(BJ)": 5.1, "rev-vdW-DF2": 5.4, "RPBE": 4.7, "ωB97M-V on a cluster": 5.0}, "spread_in_decades": 1.5}]}, {"of": "Backwards from the path's end over the saddle. The molecule can desorb instead, so this doesn't rank gases by how readily they react.", "rates": [{"celsius": 100, "log10_per_second": {"r²SCAN+rVV10": 7.5, "CCSD(T) on a cluster": 4.3, "HSE06-D3(BJ)": 6.6, "rev-vdW-DF2": 7.4, "RPBE": null, "ωB97M-V on a cluster": 5.9}, "spread_in_decades": 3.2}, {"celsius": 200, "log10_per_second": {"r²SCAN+rVV10": 8.4, "CCSD(T) on a cluster": 5.8, "HSE06-D3(BJ)": 7.7, "rev-vdW-DF2": 8.3, "RPBE": null, "ωB97M-V on a cluster": 7.1}, "spread_in_decades": 2.6}, {"celsius": 300, "log10_per_second": {"r²SCAN+rVV10": 9.0, "CCSD(T) on a cluster": 6.8, "HSE06-D3(BJ)": 8.3, "rev-vdW-DF2": 8.9, "RPBE": null, "ωB97M-V on a cluster": 7.9}, "spread_in_decades": 2.2}, {"celsius": 400, "log10_per_second": {"r²SCAN+rVV10": 9.4, "CCSD(T) on a cluster": 7.5, "HSE06-D3(BJ)": 8.8, "rev-vdW-DF2": 9.3, "RPBE": null, "ωB97M-V on a cluster": 8.5}, "spread_in_decades": 1.9}]}]}, "notes": ["HSE06-D3(BJ)'s exact exchange is on VASP's coarser grid (PRECFOCK = Fast). "], "states": {"about": "All of these are r²SCAN+rVV10's, unless a key names another method. An atom's number is its place in the cell, and a bonded neighbour is any atom within about 1.3 times the sum of the covalent radii, which at a saddle can be a mere contact. Energies count from the surface before the step, with any arriving gas far away. An imaginary wavenumber is from DFT's curvature along a direction that the optimiser's model gave, so its size is roughly a lower limit. Stiff vibrations are the harmonic ones above 1300 cm⁻¹, of the atoms around the reacting bonds alone. A slab's gap and edges are those of the whole thin slab at its k-points, surface states and underside included, so they aren't the material's own. Where a molecule has no bound empty level, its LUMO is a state of its box. The dipole is the whole cell's, and is positive where its positive end is on top. Bader's charges are from VASP's smooth valence density, in basins that critic2 found, and in tests lay up to 0.23 e from those of our DFT code (about 6% of Si's, and 10% of H's). ", "in_order": [{"state": "the surface before the step", "is": "a minimum", "lengths_Å": {"As112–Cl114": 2.19}, "bonded_neighbours_Å": {"As112": "O98 1.77, Cl114 2.19, Cl113 2.20", "Cl114": "As112 2.19"}, "bader_charges_e": {"As112": 1.56, "Cl114": -0.48}, "gap_eV": {"r²SCAN+rVV10": 5.24, "HSE06-D3(BJ)": 6.1}, "band_edges_from_the_vacuum_eV": {"r²SCAN+rVV10": {"highest_filled": -7.81, "lowest_empty": -2.57}, "HSE06-D3(BJ)": {"highest_filled": -8.32, "lowest_empty": -2.22}}, "dipole_e_Å": -0.19}, {"state": "the arriving gas", "is": "a molecule of H₂O", "lengths_Å": {"O115–H116": 0.96}, "stiff_vibrations_per_cm": [1629, 3778, 3882], "bonded_neighbours_Å": {"O115": "H116 0.96, H117 0.96", "H116": "O115 0.96"}, "bader_charges_e": {"O115": -1.25, "H116": 0.62}, "homo_lumo_gap_eV": {"r²SCAN+rVV10": 7.19, "HSE06-D3(BJ)": 7.95}}, {"state": "the adsorbed complex", "is": "a minimum off the path, the lowest that was found with the gas whole, which may lie at another site", "energy_eV": -0.79, "lengths_Å": {"O115–H116": 0.96, "H117–O106": 1.76, "O115–H101": 1.77}, "stiff_vibrations_per_cm": [1651, 3398, 3829], "bonded_neighbours_Å": {"H101": "O97 0.98", "O106": "H110 0.97, Si83 1.64", "O115": "H116 0.96, H117 0.98", "H116": "O115 0.96", "H117": "O115 0.98"}, "bader_charges_e": {"H101": 0.69, "O106": -1.48, "O115": -1.32, "H116": 0.67, "H117": 0.68, "sum over the atoms from the gas": 0.02}, "gap_eV": {"r²SCAN+rVV10": 5.23, "HSE06-D3(BJ)": 6.09}, "dipole_e_Å": 0.09}, {"state": "the path's start", "is": "a minimum", "energy_eV": 0.02, "lengths_Å": {"H116–Cl114": 2.52, "As112–O115": 1.99, "O115–H116": 0.99, "As112–Cl114": 2.53}}, {"state": "the saddle", "is": "a saddle", "energy_eV": 0.16, "lengths_Å": {"H116–Cl114": 1.81, "As112–O115": 1.96, "O115–H116": 1.06, "As112–Cl114": 3.05}, "angles_deg": {"O115–H116–Cl114": 148, "As112–Cl114–H116": 50, "H116–O115–As112": 98, "Cl114–As112–O115": 63}, "stiff_vibrations_per_cm": [1387, 2295, 3534], "bonded_neighbours_Å": {"As112": "O98 1.74, O115 1.96, Cl113 2.20", "Cl114": "none", "O115": "H117 0.98, H116 1.06, As112 1.96", "H116": "O115 1.06"}, "bader_charges_e": {"As112": 1.71, "Cl114": -0.71, "O115": -1.26, "H116": 0.66}, "gap_eV": {"r²SCAN+rVV10": 4.2, "HSE06-D3(BJ)": 5.16}, "dipole_e_Å": -0.04}, {"state": "the path's end", "is": "a minimum", "energy_eV": -0.11, "lengths_Å": {"H116–Cl114": 1.33, "As112–O115": 1.81, "O115–H116": 1.66, "As112–Cl114": 4.47}, "stiff_vibrations_per_cm": [2261, 3702], "bonded_neighbours_Å": {"As112": "O98 1.76, O115 1.81, Cl113 2.20", "Cl114": "H116 1.33", "O115": "H117 0.97, As112 1.81", "H116": "Cl114 1.33"}, "bader_charges_e": {"As112": 1.72, "Cl114": -0.46, "O115": -1.23, "H116": 0.45}, "gap_eV": {"r²SCAN+rVV10": 5.62, "HSE06-D3(BJ)": 6.73}, "dipole_e_Å": 0.08}, {"state": "the surface after the step", "is": "a minimum", "lengths_Å": {"As112–O115": 1.76}, "stiff_vibrations_per_cm": [3739], "bonded_neighbours_Å": {"As112": "O115 1.76, O98 1.79, Cl113 2.23", "O115": "H117 0.97, As112 1.76"}, "bader_charges_e": {"As112": 1.72, "O115": -1.2}, "gap_eV": {"r²SCAN+rVV10": 5.77, "HSE06-D3(BJ)": 6.66}, "band_edges_from_the_vacuum_eV": {"r²SCAN+rVV10": {"highest_filled": -7.97, "lowest_empty": -2.2}, "HSE06-D3(BJ)": {"highest_filled": -8.52, "lowest_empty": -1.86}}, "dipole_e_Å": -0.16}, {"state": "the leaving gas", "is": "a molecule of HCl", "lengths_Å": {"H116–Cl114": 1.28}, "stiff_vibrations_per_cm": [2972], "bonded_neighbours_Å": {"Cl114": "H116 1.28", "H116": "Cl114 1.28"}, "bader_charges_e": {"Cl114": -0.29, "H116": 0.29}, "homo_lumo_gap_eV": {"r²SCAN+rVV10": 7.79, "HSE06-D3(BJ)": 8.31}}]}, "structures": {"about": "Positions in Å of the reacting groups and the atoms that hold them, with the vacuum along +z. The slab is periodic in its plane, so two bonded atoms may be printed a cell apart. The minima and saddles are r²SCAN+rVV10's.", "the path's start": "O98 1.02 11.11 13.94; As112 0.31 10.77 15.51; Cl113 0.71 12.91 16.35; Cl114 -0.93 8.62 15.02; O115 -1.50 11.48 15.07; H116 -1.99 10.85 14.48; H117 -1.60 12.42 14.73", "the saddle": "O98 1.17 11.25 13.80; As112 0.87 10.71 15.43; Cl113 1.51 12.57 16.41; Cl114 -1.22 8.51 15.31; O115 -1.01 11.26 15.42; H116 -1.43 10.31 15.26; H117 -1.26 11.93 14.75", "the path's end": "O98 1.34 11.31 13.76; As112 1.79 10.57 15.30; Cl113 2.01 12.48 16.36; Cl114 -1.62 7.76 16.02; O115 0.09 10.20 15.83; H116 -0.82 8.81 15.87; H117 -0.50 10.94 15.62"}, "notes_on_the_results": {"doubts": ["The path's start lies 0.81 eV above the adsorbed complex. No path up to it was converged, so a higher saddle may lie there. Or a much easier way may start from that complex."]}, "run_times": ["search for the lowest product with the learned potential PET-MAD and D3(BJ), 2 runs (116 to 117 atoms): 597 to 721 s each on 16 vCPUs (AMD EPYC).", "first guesses at the step's saddles with the learned potential PET-MAD and D3(BJ), 2 runs (116 to 117 atoms): 408 to 592 s each on 16 vCPUs (AMD EPYC).", "relaxations with a learned potential, and not DFT, 3 runs (114 to 117 atoms): 34 to 57 s each on one shared H100.", "checks of the proposed structures with the learned potential PET-MAD and D3(BJ), 3 runs (116 to 117 atoms): 49 to 472 s each on 8 vCPUs (AMD EPYC, Intel Xeon).", "search for the step's paths with the learned potential PET-MAD and D3(BJ) (117 atoms): 5,891 s on 16 vCPUs (AMD EPYC).", "searches for saddles and their ends with a learned potential, and not DFT, 3 runs (117 atoms): 42 to 401 s each on one shared H100.", "single points of a molecule or a capped cluster in HSE06-D3(BJ), ωB97M-V, r²SCAN+rVV10, in a triple-zeta basis, in PySCF, 7 runs (2 to 8 atoms): 9 to 50 s each on 8 vCPUs (AMD EPYC, Intel Xeon).", "CCSD(T) of a molecule or a capped cluster in a triple-zeta basis, with MP2 in a quadruple-zeta one, in PySCF, 7 runs (2 to 8 atoms): 6 to 112 s each on 8 vCPUs (AMD EPYC, Intel Xeon)."]}